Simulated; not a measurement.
{"formula": "CoPtZn2", "space_group": "P4/mmm", "property": "plasma frequency and Fermi velocity", "method": {"name": "r²SCAN", "program": "The DFT code and BoltzTraP2 26.3.1", "known_error": "In our tests on 28 metals, its plasma frequencies missed the measured ones by 13% in the median and were mostly too high, most of all in the magnets Fe and FeSn, at 1.7 and 2.6 times the measured."}, "notes": ["BoltzTraP2 interpolated the bands from 2119 irreducible k-points. The sums over the Fermi surface are at 300 K, without spin–orbit coupling, averaged over magnetic domains. The plasma frequency is Drude's, unscreened. All electrons are taken to have one mean free path λ, which isn't calculated. Correlations that make electrons heavier are left out.", "These are the figures of the magnetic order that is given, and can change much with that order.", "The remaining notes are on the crystal's structure and ground state.", "r²SCAN puts the magnetic metals Cr, Fe and Co too low in energy beside many of their compounds, so one that has been made can seem unstable, most of all where that element is among its competing phases.", "r²SCAN can give a metal moments that are too large, or that the real one lacks, and can choose the wrong order."], "structure": {"cell": {"a": 3.845, "c": 3.601}, "sites": [["Co", "1a", 0, 0, 0], ["Pt", "1c", 0.5, 0.5, 0], ["Zn", "2e", 0, 0.5, 0.5]], "relaxed_in": "r²SCAN", "starting_structure": "a calculated one from the Alexandria database"}, "values": {"plasma_frequency_eV": 5.07, "rms_fermi_velocity_1e5_m_per_s": 6.74, "resistivity_times_mean_free_path_1e-16_ohm_m2": 14.6, "lowest_plasma_frequency_eV": 4.75, "highest_plasma_frequency_eV": 5.66, "resistivity_times_mean_free_path_along_best_axis_1e-16_ohm_m2": 11.3, "resistivity_times_mean_free_path_along_worst_axis_1e-16_ohm_m2": 17.0}, "ground_state": {"method": "r²SCAN", "program": "dft", "energy_above_hull_meV_per_atom": 74, "magnetic_order": "antiferromagnetic"}, "notes_on_the_results": {"notes": ["The plasma frequency is 4.75 eV in the ab plane and 5.66 along c, with a root mean square of 5.07. On their own k-mesh, these sums have 0.29 states per eV and atom at the Fermi level.", "The resistivity times λ is 17.0 × 10⁻¹⁶ Ω m² in the ab plane and 11.3 along c, with a harmonic mean of 14.6.", "The remaining notes are on the crystal's structure and ground state.", "Another structure of this formula, one built by analogy with a form of RhPtZn₂, in space group Fm-3m, lies 13 meV per atom below the crystal."]}, "run_times": {"this_property": ["r²SCAN single point with band energies, 9 runs (8 atoms, 1,872 k-points, spin-polarised): from 46 s (bands at 706 k-points) to 95 s (bands at 320 k-points) on 16 vCPUs (Intel Xeon), summing to 9.4 min.", "BoltzTraP2, band interpolation and Boltzmann transport, 4 runs (8 atoms, 12 bands): from 17 s (132 irreducible k-points) to 66 s (2,119 irreducible k-points) on 4 vCPUs (AMD EPYC), summing to 2.0 min.", "Together these used 2.6 vCPU-hours."]}}